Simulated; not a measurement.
{"formula": "BiAuO3", "space_group": "Cmcm", "property": "Bader charges", "method": {"name": "r²SCAN, with Bader's analysis of the density", "program": "our DFT code", "known_error": "In our tests on over 100 crystals, our DFT code's and VASP's mean charges of an element differed by 0.01 e in the median, and by about 0.3 e at most, in perchlorates, where our DFT code's match a calculation with all the electrons."}, "notes": ["Sites are numbered by element in the order of the structure's list, and are given only where an element's atoms differ by 0.05 e or more.", "A Bader charge is not an oxidation state: in a salt it's usually smaller, and in an alloy it also counts how the atoms share the space.", "Our own script averages the atoms' charges, and gives any maximum of the density on a bond between two like atoms of a non-metal or metalloid to those atoms.", "The values leave out spin–orbit coupling.", "The remaining notes are on the crystal's structure and ground state.", "The ground state's two gaps alone don't show whether spin–orbit coupling has inverted the bands."], "caution": "The crystal's structure or ground state is in some doubt; see the notes after the results.", "structure": {"cell": {"a": 3.903, "b": 6.697, "c": 11.576}, "sites": [["Bi", "4a", 0, 0, 0], ["Au", "4c", 0, 0.3428, 0.25], ["O", "4c", 0, 0.9185, 0.25], ["O", "8f", 0, 0.3354, 0.0787]], "relaxed_in": "r²SCAN", "starting_structure": "a calculated one from the Alexandria database"}, "values": {"mean_charges_e": {"Bi": 2.0, "Au": 1.17, "O": -1.06}, "charges_of_unlike_sites_e": {"O1": -0.93, "O2": -1.12}, "mean_basin_volumes_Å3": {"Bi": 18.1, "Au": 18.5, "O": 13.0}}, "ground_state": {"method": "r²SCAN", "program": "our DFT code", "energy_above_hull_meV_per_atom": 111, "magnetic_order": "none"}, "notes_on_the_results": {"notes": ["The remaining notes are on the crystal's structure and ground state.", "Another structure of this formula, one built by analogy with a form of LaAuO₃, in space group Pbcm, lies 105 meV per atom below the crystal.", "In r²SCAN, a gap as narrow as this crystal's is often half the real one, or less."]}, "run_times": {"this_property": ["Our DFT code, r²SCAN single point with Bader charges (10 atoms, 600 k-points): 39 s on 4 vCPUs (Intel Xeon)."]}}